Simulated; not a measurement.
{"formula": "Sr2GaNbO6", "space_group": "I4/m", "property": "spin–orbit splittings at the band edges", "method": {"name": "r²SCAN with spin–orbit coupling", "program": "dft", "known_error": "In our tests on 11 semiconductors with no atom heavier than tellurium, r²SCAN's split-off energies were typically 5% under the measured ones (in Carrier and Wei, arXiv:cond-mat/0403409), while its gaps are usually too narrow, and its spin splittings have had only one test against measurement (Sakano et al., arXiv:1205.3005)."}, "notes": ["The bands, and so the gap, were made self-consistent with spin–orbit coupling, with no atom moved.", "The crystal has an inversion, which with time reversal keeps every level twofold, so no band's spins are split.", "The remaining notes are on the crystal's structure and ground state.", "In a wide-gap oxide of Ti, V, Nb, Ta, Mo or W, the gap in r²SCAN is typically 0 to 15% below the measured edge of absorption, by our tests."], "structure": {"cell": {"a": 5.562, "c": 7.928}, "sites": [["Sr", "4d", 0, 0.5, 0.25], ["Ga", "2a", 0, 0, 0], ["Nb", "2b", 0, 0, 0.5], ["O", "4e", 0, 0, 0.2501], ["O", "8h", 0.2219, 0.2778, 0]], "relaxed_in": "r²SCAN", "starting_structure": "a calculated one from the Materials Cloud three-dimensional crystals database, as copied in the data set Massive Atomic Diversity"}, "values": {"r²SCAN_gap_without_the_coupling_eV": 3.9, "r²SCAN_gap_with_the_coupling_eV": 3.86, "valence_top_at": "Γ", "conduction_bottom_at": "Γ", "valence_spin_splitting_meV": 0, "valence_spin_splitting_coefficient_α_eV_Å": 0, "conduction_split_off_energy_eV": 0.1, "conduction_spin_splitting_meV": 0, "conduction_spin_splitting_coefficient_α_eV_Å": 0}, "measured": ["Measured: band gap 3.8 eV (powder, diffuse reflectance)."], "ground_state": {"method": "r²SCAN", "program": "dft", "energy_above_hull_meV_per_atom": 0, "magnetic_order": "none"}, "notes_on_the_results": {"notes": ["Without the coupling, the valence edge at Γ has three levels within 168 meV. With it, the second pair of levels there lies 12 meV lower than the first, and the third 174 meV lower. The closest fit to one threefold level has a split-off energy of 18 meV. That doesn't count as a value, since unrelated levels can fit so small an energy by chance.", "Without the coupling, the conduction edge at Γ has three levels within 76 meV. With it, the second pair of levels there lies 36 meV higher than the first, and the third 142 meV higher. That fits one threefold level which the crystal field has split, with a split-off energy of 103 meV, though the levels' orbitals weren't examined."]}, "run_times": {"this_property": ["r²SCAN+SOC single point with band energies (10 atoms, 4×4×4 k-mesh, with a search for the band edges): 41 s on 16 vCPUs (AMD EPYC)."]}}